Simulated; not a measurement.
{"formula": "Rb2KAs2Cl9", "space_group": "P321", "property": "electric field gradients and quadrupole couplings", "method": {"name": "r²SCAN+rVV10", "program": "dft", "known_error": "In our tests on 74 crystals, 83 quadrupole couplings of various elements lay typically 10% from the measured ones, and within 25% four times in five, though small ones can be far off."}, "notes": ["The gradients are for atoms at rest. Vzz is the tensor's principal value of largest size. A coupling is the size of eQVzz/h, for the isotope's tabulated quadrupole moment Q (Stone, IAEA, INDC(NDS)-0833, 2021). A site's number counts its element's sites in the structure's order.", "The remaining notes are on the crystal's structure and ground state.", "The gap of a halide in r²SCAN+rVV10 is typically 25 to 35% too narrow, by our tests."], "structure": {"cell": {"a": 7.115, "c": 8.755}, "sites": [["Rb", "2d", "1/3", "2/3", 0.323], ["K", "1a", 0, 0, 0], ["As", "2d", "1/3", "2/3", 0.8094], ["Cl", "3e", 0.4675, 0, 0], ["Cl", "6g", 0.1619, 0.8147, 0.6657]], "relaxed_in": "r²SCAN+rVV10", "starting_structure": "a calculated one, made by putting other elements into a structure from the Materials Project or the Crystallography Open Database and relaxing it with the learned potential PET-OMat"}, "values": {"sites": {"Rb": {"Vzz_1e21_V_per_m2": -0.27, "asymmetry": 0.0, "isotope": "87Rb", "quadrupole_coupling_size_MHz": 0.869, "highest_NQR_line_MHz": 0.435}, "K": {"Vzz_1e21_V_per_m2": 0.59, "asymmetry": 0.0, "isotope": "39K", "quadrupole_coupling_size_MHz": 0.854, "highest_NQR_line_MHz": 0.427}, "As": {"Vzz_1e21_V_per_m2": -3.98, "asymmetry": 0.0, "isotope": "75As", "quadrupole_coupling_size_MHz": 29.9, "highest_NQR_line_MHz": 15.0}, "Cl1": {"Vzz_1e21_V_per_m2": 13.2, "asymmetry": 0.07, "Vzz_axis": "towards a neighbouring As", "isotope": "35Cl", "quadrupole_coupling_size_MHz": 26.0, "highest_NQR_line_MHz": 13.0}, "Cl2": {"Vzz_1e21_V_per_m2": 17.8, "asymmetry": 0.04, "Vzz_axis": "towards a neighbouring As", "isotope": "35Cl", "quadrupole_coupling_size_MHz": 35.2, "highest_NQR_line_MHz": 17.6}}}, "ground_state": {"method": "r²SCAN+rVV10", "program": "dft", "energy_above_hull_meV_per_atom": 1, "magnetic_order": "none"}, "notes_on_the_results": {"notes": ["By Löwdin's projections, Cl1's p orbital along the axis of Vzz holds 1.65 electrons, and the two across it 1.95 each on average; Cl2's p orbital along the axis of Vzz holds 1.56 electrons, and the two across it 1.94 each on average. These counts move charge from anions to cations, so they compare only between sites with like neighbours, and to about 0.03 electron. In our tests such counts followed large changes of a gradient, but not always those of about 10%."]}, "run_times": {"this_property": ["r²SCAN+rVV10 single point with electric field gradients (14 atoms, 135 k-points): 31 s on 4 vCPUs (Intel Xeon).", "r²SCAN+rVV10 single point (14 atoms, 135 k-points): 67 s on 4 vCPUs (Intel Xeon).", "Together these used 6.5 vCPU-minutes."]}}